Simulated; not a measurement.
{"material": "amorphous Si₀.₉Ta₀.₁O₁.₇₆N₀.₂ on 4H-SiC", "family": "amorphous insulators on GaN and silicon carbide", "design": {"channel": "4H-SiC", "host": "Si", "guest": "Ta", "share": 0.1, "nitrogen": 0.1}, "what": "one cell of amorphous Si₀.₉Ta₀.₁O₁.₇₆N₀.₂", "formula": "Ta4N8O68Si35", "method": "Quenched from the melt with the learned potential PET-MAD, which also gave the vibrations, and relaxed with its cell in r²SCAN (our DFT code). The gap with vibrations is from one snapshot, so its difference from the gap at rest is noisy. A gap is at Γ. It passes over one filled level for every 20 anions, and up to as many empty ones that are spread over fewer than ten atoms. The optical permittivity is from r²SCAN in VASP.", "check_against_measurements": {"summary": "Barriers for holes were compared with 18 photoemission values from three groups, mostly of simple oxides on GaN. A change of insulator within one group's values was 0.63 eV off, against 1.03 eV for predicting no change, but among the metal oxides alone it was hardly better than predicting no change. Barriers for electrons failed the same check (1.6 eV off, no better than no change), and oxynitrides, the interface's own dipole and the other properties are unchecked.", "properties": {"barrier for holes": {"bar": "missed, with an error in a change of 0.63 eV, where 0.5 was allowed and predicting no change gives 1.03", "least_change_taken_as_resolved": "0.65 eV"}}, "failed": {"barrier for electrons": "an error in a change of 1.63 eV, against a bar of 0.50 and 1.60 for predicting no change"}}, "known_limit": "Against 12 measured cases on GaN and SiC, ten of this method's conduction edges were within about 0.8 eV, as often high as low. MgO's was about 3 eV too low, and that of an oxide of Al and Ti 1.5 eV too high. So a change in the barrier for electrons between insulators was no better than predicting none.", "caveats": ["By our own rule, a cell is partly crystallised if its cations' strongest Bragg peak is over half a perfect crystal's. Glassy ones have 0.15 to 0.4 of it, and some lie between.", "The hybrid's gaps of these glasses can miss those of real films by about 2 eV either way. Silica's is 9.9 eV against a measured 8.9 (Afanas'ev and Stesmans, 2000), and MgO's barriers on GaN are 2.3 eV for holes and 0.1 for electrons, against a measured 1.2 and 2.8 (Supardan and colleagues, 2019)."], "quench_ps": 13.8, "partly_crystallised": false, "density_g_cm3": 2.723, "optical_permittivity_zz": 2.323, "gap_ev": {"r2scan": 4.863, "hse06": 5.728, "dielectric_dependent_pbe0": 8.174, "dielectric_dependent_pbe0_with_vibrations": 7.892}, "cations": {"Si": {"anions_around": 3.971, "median_bond_angstrom": 1.629}, "Ta": {"anions_around": 5.0, "median_bond_angstrom": 1.916}}, "largest_force_left_ev_angstrom": 0.058, "structure_from_learned_potential": {"lattice_angstrom": [[12.086, 0.0, 0.0], [0.0, 12.086, 0.0], [0.0, 0.0, 12.086]], "sites_fractional": [["O", 0.9834, 0.8937, 0.5276], ["Si", 0.3482, 0.7535, 0.749], ["N", 0.8777, 0.9764, 0.9064], ["O", 0.0155, 0.1528, 0.8554], ["Si", 0.1143, 0.2538, 0.2895], ["O", 0.1003, 0.9529, 0.8449], ["Ta", 0.8307, 0.8105, 0.9186], ["O", 0.6433, 0.5925, 0.7505], ["Si", 0.4208, 0.8835, 0.9254], ["O", 0.376, 0.2662, 0.5134], ["O", 0.1151, 0.8428, 0.0379], ["Si", 0.6001, 0.3901, 0.0291], ["O", 0.3562, 0.1011, 0.3934], ["Si", 0.3497, 0.0665, 0.0662], ["O", 0.6656, 0.0226, 0.9839], ["O", 0.3192, 0.8157, 0.99], ["Si", 0.1981, 0.4215, 0.7306], ["Si", 0.6138, 0.4699, 0.4999], ["N", 0.6494, 0.4181, 0.3675], ["Ta", 0.1891, 0.6732, 0.3044], ["O", 0.0944, 0.758, 0.3965], ["O", 0.3835, 0.5159, 0.9938], ["O", 0.1026, 0.3015, 0.9885], ["O", 0.9081, 0.3427, 0.8866], ["O", 0.4433, 0.4984, 0.3306], ["Si", 0.7752, 0.1662, 0.1897], ["O", 0.2163, 0.7508, 0.7755], ["O", 0.0337, 0.1931, 0.373], ["Si", 0.0805, 0.8032, 0.5224], ["O", 0.9005, 0.0986, 0.5055], ["O", 0.9163, 0.5483, 0.7008], ["Si", 0.979, 0.5964, 0.0027], ["O", 0.5308, 0.3931, 0.5769], ["O", 0.3474, 0.4916, 0.5237], ["O", 0.7696, 0.2989, 0.2147], ["O", 0.1354, 0.1883, 0.1732], ["O", 0.9669, 0.5017, 0.0921], ["Si", 0.8317, 0.562, 0.592], ["Ta", 0.1136, 0.7986, 0.8829], ["N", 0.2834, 0.3603, 0.1194], ["O", 0.7725, 0.6817, 0.6044], ["Si", 0.683, 0.7101, 0.701], ["Si", 0.227, 0.4065, 0.2431], ["O", 0.2555, 0.4975, 0.8248], ["Si", 0.9027, 0.1742, 0.3979], ["Si", 0.3212, 0.7931, 0.5058], ["O", 0.7367, 0.7813, 0.8002], ["O", 0.5939, 0.7953, 0.6482], ["O", 0.6189, 0.5033, 0.9558], ["O", 0.9757, 0.7795, 0.8311], ["O", 0.1048, 0.3389, 0.7793], ["Si", 0.7762, 0.3073, 0.8877], ["O", 0.4691, 0.2843, 0.3195], ["O", 0.1302, 0.4982, 0.6416], ["Si", 0.9862, 0.0245, 0.8277], ["Si", 0.3612, 0.2356, 0.3853], ["O", 0.0922, 0.6394, 0.9572], ["O", 0.2709, 0.9757, 0.1286], ["O", 0.2046, 0.85, 0.5442], ["O", 0.7019, 0.3827, 0.8009], ["Si", 0.5475, 0.0434, 0.208], ["Si", 0.3939, 0.3787, 0.58], ["O", 0.4809, 0.4616, 0.7984], ["Si", 0.5289, 0.4028, 0.2883], ["Si", 0.2366, 0.8532, 0.0913], ["N", 0.5301, 0.4206, 0.1495], ["N", 0.244, 0.296, 0.335], ["O", 0.5162, 0.0286, 0.5462], ["O", 0.5411, 0.8381, 0.9554], ["O", 0.409, 0.0109, 0.961], ["O", 0.4853, 0.3265, 0.9824], ["O", 0.397, 0.8693, 0.7947], ["O", 0.4038, 0.6562, 0.8211], ["Si", 0.9896, 0.4886, 0.2273], ["Si", 0.4469, 0.0095, 0.4323], ["N", 0.319, 0.6811, 0.4159], ["O", 0.5381, 0.0099, 0.3362], ["O", 0.5412, 0.5867, 0.4885], ["O", 0.8469, 0.1144, 0.2917], ["O", 0.8693, 0.6543, 0.9684], ["Si", 0.1961, 0.254, 0.0708], ["O", 0.0502, 0.6045, 0.2583], ["Si", 0.7862, 0.0739, 0.9571], ["Si", 0.4126, 0.5732, 0.4388], ["O", 0.774, 0.1754, 0.8673], ["Si", 0.4075, 0.4033, 0.0656], ["N", 0.0836, 0.3865, 0.2464], ["Si", 0.0305, 0.2829, 0.8766], ["O", 0.2768, 0.1651, 0.014], ["O", 0.7743, 0.9493, 0.583], ["O", 0.9516, 0.0194, 0.6987], ["O", 0.4388, 0.106, 0.1575], ["Si", 0.9032, 0.9882, 0.5799], ["O", 0.374, 0.7439, 0.6191], ["O", 0.2401, 0.7693, 0.1963], ["Si", 0.633, 0.9004, 0.0337], ["O", 0.871, 0.4697, 0.2891], ["O", 0.0604, 0.7017, 0.6075], ["O", 0.7139, 0.3236, 0.0081], ["N", 0.7477, 0.8278, 0.0434], ["Ta", 0.6244, 0.9503, 0.6314], ["O", 0.306, 0.3595, 0.6802], ["O", 0.8408, 0.2929, 0.4175], ["Si", 0.0235, 0.5737, 0.6176], ["O", 0.9405, 0.5539, 0.5085], ["O", 0.6234, 0.0128, 0.7585], ["Si", 0.7817, 0.3738, 0.3257], ["O", 0.831, 0.1311, 0.0735], ["O", 0.253, 0.5343, 0.2635], ["O", 0.3905, 0.8895, 0.446], ["Si", 0.6128, 0.4842, 0.8223], ["O", 0.7337, 0.4773, 0.5604], ["O", 0.5642, 0.9265, 0.1466], ["Si", 0.3809, 0.5303, 0.8603], ["O", 0.6491, 0.1269, 0.1953]]}, "structure_after_r2scan": {"lattice_angstrom": [[11.804, 0.13, 0.147], [0.13, 12.147, 0.302], [0.147, 0.302, 12.375]], "sites_fractional": [["O", 0.9796, 0.8898, 0.546], ["Si", 0.3535, 0.7575, 0.7456], ["N", 0.8793, 0.9763, 0.9028], ["O", 0.0205, 0.1531, 0.8638], ["Si", 0.1148, 0.2554, 0.2973], ["O", 0.1095, 0.9582, 0.842], ["Ta", 0.8332, 0.8099, 0.9109], ["O", 0.6523, 0.5913, 0.7481], ["Si", 0.4131, 0.8896, 0.9204], ["O", 0.3812, 0.2659, 0.5109], ["O", 0.0985, 0.8488, 0.0368], ["Si", 0.6009, 0.3922, 0.03], ["O", 0.3581, 0.1016, 0.3982], ["Si", 0.3467, 0.0674, 0.0629], ["O", 0.6637, 0.0219, 0.9862], ["O", 0.3028, 0.8239, 0.9822], ["Si", 0.2059, 0.4172, 0.7304], ["Si", 0.6148, 0.4685, 0.4886], ["N", 0.6464, 0.4146, 0.3613], ["Ta", 0.178, 0.677, 0.3071], ["O", 0.0846, 0.7575, 0.4034], ["O", 0.3764, 0.518, 0.9869], ["O", 0.0984, 0.303, 0.9967], ["O", 0.9109, 0.3417, 0.8891], ["O", 0.4361, 0.4945, 0.3285], ["Si", 0.7788, 0.1626, 0.1867], ["O", 0.219, 0.7567, 0.7733], ["O", 0.0358, 0.1849, 0.3781], ["Si", 0.0774, 0.7986, 0.5274], ["O", 0.8906, 0.0888, 0.5017], ["O", 0.9108, 0.5384, 0.6912], ["Si", 0.9912, 0.6034, 0.0089], ["O", 0.5359, 0.3913, 0.5721], ["O", 0.3446, 0.487, 0.5202], ["O", 0.7703, 0.2946, 0.2111], ["O", 0.1359, 0.1951, 0.1832], ["O", 0.9756, 0.509, 0.0992], ["Si", 0.8321, 0.5627, 0.5816], ["Ta", 0.1215, 0.8047, 0.8847], ["N", 0.2789, 0.3683, 0.1257], ["O", 0.7739, 0.6837, 0.5964], ["Si", 0.6897, 0.7103, 0.6987], ["Si", 0.2251, 0.411, 0.2498], ["O", 0.2584, 0.5002, 0.8134], ["Si", 0.9008, 0.1653, 0.3944], ["Si", 0.3224, 0.7893, 0.5032], ["O", 0.746, 0.7777, 0.7924], ["O", 0.5917, 0.7953, 0.6554], ["O", 0.6217, 0.5037, 0.9515], ["O", 0.9851, 0.7837, 0.8293], ["O", 0.1164, 0.335, 0.7894], ["Si", 0.7784, 0.3059, 0.8906], ["O", 0.4712, 0.2817, 0.314], ["O", 0.1323, 0.4865, 0.6387], ["Si", 0.9918, 0.0305, 0.8267], ["Si", 0.3643, 0.2352, 0.3878], ["O", 0.1083, 0.6459, 0.9655], ["O", 0.2604, 0.9774, 0.121], ["O", 0.2023, 0.8476, 0.5384], ["O", 0.7052, 0.3812, 0.8025], ["Si", 0.5501, 0.0362, 0.206], ["Si", 0.3976, 0.3742, 0.5762], ["O", 0.4846, 0.4621, 0.799], ["Si", 0.5262, 0.403, 0.2838], ["Si", 0.2207, 0.8584, 0.0882], ["N", 0.5287, 0.427, 0.1471], ["N", 0.2444, 0.2974, 0.3397], ["O", 0.5185, 0.0243, 0.542], ["O", 0.5315, 0.842, 0.9636], ["O", 0.3987, 0.0155, 0.9542], ["O", 0.4846, 0.3305, 0.9898], ["O", 0.3991, 0.8712, 0.7925], ["O", 0.4094, 0.6584, 0.8185], ["Si", 0.9858, 0.4933, 0.2325], ["Si", 0.4507, 0.0059, 0.4319], ["N", 0.3148, 0.682, 0.4154], ["O", 0.5411, 0.006, 0.3335], ["O", 0.5389, 0.5844, 0.4738], ["O", 0.8526, 0.1104, 0.288], ["O", 0.8789, 0.6571, 0.9673], ["Si", 0.1956, 0.262, 0.0799], ["O", 0.0389, 0.6101, 0.2639], ["Si", 0.788, 0.0716, 0.9601], ["Si", 0.4076, 0.5701, 0.432], ["O", 0.7744, 0.176, 0.8716], ["Si", 0.4043, 0.4099, 0.0668], ["N", 0.0795, 0.3897, 0.2573], ["Si", 0.0359, 0.2812, 0.8844], ["O", 0.2798, 0.1771, 0.0209], ["O", 0.7746, 0.9537, 0.6154], ["O", 0.962, 0.0355, 0.6983], ["O", 0.4379, 0.0947, 0.1522], ["Si", 0.9044, 0.9909, 0.5929], ["O", 0.3763, 0.7454, 0.6178], ["O", 0.2267, 0.7733, 0.1943], ["Si", 0.6293, 0.898, 0.0338], ["O", 0.862, 0.4689, 0.2858], ["O", 0.0643, 0.6932, 0.6117], ["O", 0.7158, 0.3215, 0.0094], ["N", 0.7455, 0.8209, 0.0325], ["Ta", 0.6167, 0.9511, 0.6448], ["O", 0.316, 0.3531, 0.682], ["O", 0.8368, 0.2837, 0.4098], ["Si", 0.0255, 0.5665, 0.615], ["O", 0.9487, 0.5576, 0.5041], ["O", 0.5942, 0.0091, 0.7676], ["Si", 0.7783, 0.3669, 0.3185], ["O", 0.8343, 0.1247, 0.0725], ["O", 0.245, 0.5384, 0.2701], ["O", 0.3949, 0.8864, 0.4446], ["Si", 0.6173, 0.4847, 0.8222], ["O", 0.7363, 0.4818, 0.5443], ["O", 0.5709, 0.9197, 0.1514], ["Si", 0.3815, 0.5323, 0.8558], ["O", 0.6507, 0.1223, 0.1917]]}, "run_times": ["r²SCAN and HSE06 on the channel's crystal in our DFT code (8 atoms): 8 s on 16 vCPUs (Intel Xeon).", "melt, quench and vibrations of the glass with PET-MAD, 6 runs (115 atoms): 2,370 to 4,252 s each on 4 vCPUs (AMD EPYC).", "r²SCAN relaxation of the glass in our DFT code, 6 runs (115 atoms): 132 to 365 s each on 16 vCPUs (AMD EPYC, Intel Xeon).", "levels of the glass in our DFT code, once with HSE06 and twice with dielectric-dependent PBE0, 6 runs (115 atoms): 312 to 806 s each on 16 vCPUs (AMD EPYC, Intel Xeon).", "melt and quench of the insulator on the channel with PET-MAD, 10 runs (289 atoms): 1,207 to 1,641 s each on 16 vCPUs (AMD EPYC, Intel Xeon).", "r²SCAN relaxation of the stack in our DFT code, 10 runs (385 atoms): 187 to 499 s each on 16 vCPUs (AMD EPYC, Intel Xeon)."]}